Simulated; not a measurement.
{"formula": "LaCoAl4", "space_group": "Pmma", "property": "Raman spectrum", "method": {"name": "harmonic modes at Γ, from force constants by perturbation theory in r²SCAN", "program": "The DFT code, with our own scripts for the modes and their symmetries", "known_error": "In our tests on 8 metals, half of 23 measured Raman lines were met within 2.1%, but three were 13 to 15% off."}, "notes": ["The lines' areas aren't calculated.", "The k-points can move a metal's low modes far: in our tests a denser mesh raised one by half in one metal, and made a large imaginary one real in another."], "caution": "Some of these results are doubtful; see the notes after them.", "structure": {"cell": {"a": 7.663, "b": 4.037, "c": 7.017}, "sites": [["La", "2e", 0.25, 0, 0.3899], ["Co", "2e", 0.25, 0, 0.8208], ["Al", "2a", 0, 0, 0], ["Al", "2f", 0.25, 0.5, 0.0449], ["Al", "4j", 0.072, 0.5, 0.7142]], "relaxed_in": "r²SCAN", "starting_structure": "a measured one from the Crystallography Open Database"}, "values": {"lines_allowed_by_symmetry": 15, "strongest_line_cm-1": null, "strongest_line_percent_of_area": null, "strongest_line_efficiency_1e-9_per_cm_per_sr": null, "total_efficiency_1e-9_per_cm_per_sr": null, "lines": [{"frequency_cm-1": 92, "symmetry": "B2g", "kinetic_energy_and_motion": "La 91%"}, {"frequency_cm-1": 98, "symmetry": "Ag", "kinetic_energy_and_motion": "La 83%, Al 15%"}, {"frequency_cm-1": 108, "symmetry": "B3g", "kinetic_energy_and_motion": "La 97%"}, {"frequency_cm-1": 165, "symmetry": "B3g", "kinetic_energy_and_motion": "Co 78%, Al 21%"}, {"frequency_cm-1": 175, "symmetry": "Ag", "kinetic_energy_and_motion": "Co 78%, Al 15%"}, {"frequency_cm-1": 208, "symmetry": "B2g", "kinetic_energy_and_motion": "Al 97%"}, {"frequency_cm-1": 213, "symmetry": "B2g", "kinetic_energy_and_motion": "Al 56%, Co 41%"}, {"frequency_cm-1": 237, "symmetry": "Ag", "kinetic_energy_and_motion": "Al 74%, Co 17%"}, {"frequency_cm-1": 255, "symmetry": "B1g", "kinetic_energy_and_motion": "Al 100%"}, {"frequency_cm-1": 259, "symmetry": "B2g", "kinetic_energy_and_motion": "Al 52%, Co 46%"}, {"frequency_cm-1": 263, "symmetry": "B3g", "kinetic_energy_and_motion": "Al 91%"}, {"frequency_cm-1": 277, "symmetry": "Ag", "kinetic_energy_and_motion": "Al 97%"}, {"frequency_cm-1": 298, "symmetry": "B3g", "kinetic_energy_and_motion": "Al 86%"}, {"frequency_cm-1": 303, "symmetry": "B2g", "kinetic_energy_and_motion": "Al 86%"}, {"frequency_cm-1": 354, "symmetry": "Ag", "kinetic_energy_and_motion": "Al 99%"}], "optical_modes_by_where_symmetry_allows_them": {"Raman": "5Ag + B1g + 5B2g + 4B3g", "infrared": "6B1u + 4B2u + 6B3u", "neither Raman nor infrared": "2Au"}}, "ground_state": {"method": "r²SCAN", "program": "dft", "energy_above_hull_meV_per_atom": 0, "magnetic_order": "none"}, "notes_on_the_results": {"notes": ["In r²SCAN the crystal has no gap, so any laser would be in resonance.", "A separate calculation of its harmonic spectrum, by frozen waves, found no imaginary mode at its own wavevectors."]}, "run_times": {"this_property": ["r²SCAN DFPT Γ-point phonons with their ground state (12 atoms, 384 k-points): 12 min on 16 vCPUs (AMD EPYC)."]}}